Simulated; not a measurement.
{"fragment": "Al(hfac)(CH3)", "formula": "AlC6H4O2F6", "abbreviations": {"hfac": "hexafluoroacetylacetonate, C5HO2F6"}, "face": "Rh(111)", "about": "Part of a network of reactions for the thermal atomic layer deposition of Rh on itself. The slab was cut from the crystal at rev-vdW-DF2's lattice (a = 3.811 Å), and is 6.6 Å thick, with its lowest 50% of atoms held. In rev-vdW-DF2's tests of this slab with Cl, CO and an adatom, a finer k-mesh than the energies' moved an energy of adsorption by up to 0.01 eV (0.6%), a wider cell (where the site was the same) by 0.04 eV (2.1%), and more held layers by 0.06 eV (3.0%), where the percentages are of those energies' mean size. The clean slab has no moment in rev-vdW-DF2, but r²SCAN+rVV10 has a magnetic state that is 3 meV an atom lower, which isn't used.", "method": "Plane-wave PAW DFT. rev-vdW-DF2 made the structures and vibrations, from starts that learned potentials proposed, and r²SCAN+rVV10, optB88-vdW and RPBE are single points on those structures. optB88-vdW is close kin to rev-vdW-DF2, so their agreement shows little, and RPBE has no dispersion, so it binds large fragments too weakly. A star marks what is adsorbed. Each fragment is alone in its cell on a clean face, where a film that grows is crowded and rough. Energies are electronic, with no zero-point energy unless they say so. The slab is Rh100, with its lowest 50 atoms held, in a cell of 1.57 nm² by 25 Å, with a dipole correction. Its k-mesh is 2×2 shifted for structures and 3×3 for energies, which are extrapolated from a Gaussian smearing of 0.2 eV. Each energy had a search for lower electronic states. rev-vdW-DF2's also tested for a magnet, and the other methods have spin only where it found one. Free molecules and solids were relaxed in rev-vdW-DF2 too, in cells and meshes of their own, and each method has one cutoff for them and the slab. Atoms count as bonded within 1.22 times the sum of their covalent radii plus 0.1 Å, and hollows of different stacking aren't told apart. Wavenumbers are with the slab held still, so by the reduced mass the stretch of a bond to one of its atoms is too low, by up to about half where that atom is much the lighter.", "search": "The learned potential PET-MAD relaxed 112 starts, which were made by docking it at random sites. It then tried 96 changes to the lowest. Another learned potential relaxed 144 more starts. DFT relaxed 4 of the proposed structures.", "known_errors": ["Against 9 binding energies of H, O and small molecules on Ru, Rh and Ir, derived from measurements, the mean absolute error was 0.33 eV (29% of the mean size) in rev-vdW-DF2, 0.49 (43%) in r²SCAN+rVV10, 0.33 (29%) in optB88-vdW and 0.29 (25%) in RPBE. In rev-vdW-DF2, all of them were too strong. RPBE's error is mostly that of NH₃ and two alkanes, which it binds too weakly or not at all. In rev-vdW-DF2, 7 differences between them of over 0.2 eV (0.61 on average) were 25% off, and 100% had the right sign. So rev-vdW-DF2 missed our pass mark (0.2 eV and 25%, with differences under 50% off and 85% right in sign). Trends between faces are barely tested. No measured case had a halogen, a precursor or a large ligand, or was on Mo or a compound.", "In all 26 whole reactions that were checked against tabulated enthalpies (of metal halides, carbonyls and RuO₄), all four methods put the way from the gaseous precursor to the film too far uphill, by a mean 1.6 to 1.9 eV a molecule (47% to 57% of the mean size). Their spread doesn't show this error, and how it's shared among the steps is unknown.", "A random 75 early fragments were searched again, about three times as hard and from another seed. In rev-vdW-DF2 that found a state over 0.1 eV lower (3% of a mean formation energy) in 6 of them, by at most 0.8 eV. The larger ones among them had had about 50 to 65 starts on PET-MAD, where later ones have 112."], "first_starts_that_became_something_else_on_PET-MAD": {"Al(CF2C(O)CHC(CF3)O)(CH3)F*": 11, "Al(CF3C(O)CC(CF3)O)(CH3)* + H*": 3, "Al(CF2C(O)CC(CF3)O)(CH3)F* + H*": 1}, "formation_energy_eV": {"reaction": "Al(solid) + 6 CH4(g) + 2 H2O(g) + 6 HF(g) → Al(hfac)(CH3)* + 15 H2(g)", "rev-vdW-DF2": 5.83, "r²SCAN+rVV10": 5.93, "optB88-vdW": 5.34, "RPBE": 9.97, "range": "4.63 eV, 68% of their mean size (0.59 eV without RPBE)", "signs": "agree"}, "in_rev-vdW-DF2": {"bonded": "Al to 3 Rh; O to 1 Rh (×2); C to 1 Rh (×3)", "bonds_to_the_slab_Å": {"Al1–Rh(s)": [2.61, 2.62, 2.87], "O6–Rh(s)": [2.15], "C7–Rh(s)": [2.14], "C8–Rh(s)": [2.16], "C10–Rh(s)": [2.14], "O11–Rh(s)": [2.29]}, "own_bonds_Å": {"Al1–C2": 1.95, "Al1–O6": 1.86, "O6–C7": 1.4, "C7–C8": 1.47, "C8–C10": 1.44, "Al1–O11": 1.84, "C10–O11": 1.38, "C10–C12": 1.53, "C12–F13": 1.35, "C12–F14": 1.35, "C12–F15": 1.36, "C7–C16": 1.53, "C16–F17": 1.35, "C16–F18": 1.35, "C16–F19": 1.36}, "bader_charge_e": -0.1, "bader_charges_e": {"Al1": 2.28, "C2": -0.71, "O6": -1.19, "C7": 0.46, "C8": -0.08, "C10": 0.51, "O11": -1.22, "C12": 1.74, "F13": -0.64, "F14": -0.61, "F15": -0.64, "C16": 1.74, "F17": -0.64, "F18": -0.64, "F19": -0.61}, "work_function_eV": {"clean": 5.42, "with_it": 5.46}, "d_band_centre_of_the_bonded_atoms_when_clean_eV": -1.77, "largest_move_of_a_slab_atom_Å": 0.21, "wavenumbers_cm-1": "46 56 58 62 69 75 79 83 86 110 138 185 197 209 217 266 280 287 305 346 372 384 437 484 496 510 520 570 594 617 637 648 659 668 684 739 778 798 889 959 989 1052 1066 1089 1101 1152 1162 1178 1217 1232 1386 1387 1398 2934 3018 3030 3055", "poses_and_their_eV_above_it_on_the_structures_mesh": [["Al to 3 Rh; O to 1 Rh (×2); C to 1 Rh (×3)", 0.0], ["Al to 3 Rh; O to 1 Rh (×2); C to 1 Rh (×3)", 0.02]], "structure_Å": "Al1 0.00 0.00 2.20; C2 -0.01 1.18 3.75; H3 0.84 1.88 3.72; H4 0.06 0.57 4.67; H5 -0.94 1.77 3.80; O6 1.51 -1.08 2.06; C7 1.70 -2.47 2.09; C8 0.46 -3.26 2.17; H9 0.58 -4.27 2.58; C10 -0.88 -2.72 2.21; O11 -1.20 -1.39 2.25; C12 -1.88 -3.51 3.06; F13 -1.71 -4.85 2.97; F14 -1.72 -3.17 4.36; F15 -3.17 -3.23 2.73; C16 2.73 -2.80 3.18; F17 2.98 -4.12 3.25; F18 3.89 -2.14 3.01; F19 2.24 -2.42 4.40; Rh(s) -1.72 -0.89 0.08; Rh(s) 1.08 -0.84 -0.03; Rh(s) -0.34 1.48 0.06; Rh(s) 2.34 -3.16 0.16; Rh(s) -0.41 -3.27 0.19"}, "run_times": ["a search for a fragment's poses with the learned potential PET-MAD (119 atoms): 1,040 s on 16 vCPUs (AMD EPYC).", "relaxations with a learned potential, and not DFT (119 atoms): 30 s on one shared H100.", "rev-vdW-DF2 relaxation of a slab, 5 runs (100 to 119 atoms): 59 to 1,045 s each on 16 vCPUs (AMD EPYC, Intel Xeon).", "rev-vdW-DF2 single point on a slab, with a search for lower electronic states, 3 runs (100 to 119 atoms): 37 to 910 s each on 16 vCPUs (AMD EPYC).", "r²SCAN+rVV10 single point on a slab, with a search for lower electronic states, 2 runs (100 to 119 atoms): 352 to 788 s each on 16 vCPUs (AMD EPYC, Intel Xeon).", "optB88-vdW single point on a slab, with a search for lower electronic states, 2 runs (100 to 119 atoms): 75 to 138 s each on 16 vCPUs (AMD EPYC).", "RPBE single point on a slab, with a search for lower electronic states, 2 runs (100 to 119 atoms): 57 to 155 s each on 16 vCPUs (AMD EPYC, Intel Xeon).", "rev-vdW-DF2 force constants of an adsorbate by finite differences in the DFT code, 4 runs (119 atoms): 1,006 to 2,408 s each on 16 vCPUs (AMD EPYC, Intel Xeon)."]}